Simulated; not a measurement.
{"material": "amorphous SiO₂/largely crystalline HfO₂ with an oxide layer of 50% Lu and 50% Sc", "family": "dipole layers between amorphous silica and largely crystalline hafnia", "design": {"dopant": "Sc", "codopant": "Lu", "share": 50}, "added_cations_1e14_per_cm2": {"Lu": 3.63, "Sc": 3.63}, "method": "Learned potentials made this structure. NEP89 quenched the two films, and PET-MAD relaxed them, and then, with every mass set to 25 u, melted the middle of the stack at 5000 K, held it at 3200 K for 4.5 ps, cooled it to 1400 K in 9 ps and then to 100 K, and relaxed it. r²SCAN at 500 eV (PAW, Γ point, dipole correction) then relaxed it for up to 12 steps, towards 0.12 eV/Å. Atoms tagged 0 stayed where the potentials put them, and those tagged 2 moved as one body. The undoped stacks' and crystalline oxides' values were calculated beforehand in the DFT code, with the same PAW files. A threshold shift is the vacuum step of a blank, which is the same stack with a layer of HfO₂, less this stack's.", "check_against_measurements": "This method missed its check: for six elements, differences between mean shifts were 0.32 V off, where 0.25 was allowed and predicting no change gives 0.44. That supports a large change's direction, and not its size. The other quantities are unchecked. No measured shift was compared for Lu. Measured with Sc alone, in other stacks: −0.05 V for a whole film of its oxide, with fixed charge taken out (Adachi et al., ECS Transactions 11(4), 157, 2007).", "limits": "There is no silicon channel, gate metal or fixed charge, and the layer was put at the interface by hand. The potentials have no explicit long-range electrostatics. PET-MAD's energies favour large dipoles more than r²SCAN's do, so it probably exaggerates differences between layers. The slab's free faces can set its gap. The melt's height is fixed by an assumed volume for each oxide, which the added thickness mostly repeats.", "note": "This is one small glass. Its step scatters from glass to glass by 0.6 to 1.2 V, depending on the layer, so only the mean of many is a prediction. A state's shares are as the DFT code divides it among the atoms, and another division would give other shares.", "zero_of_the_shifts": "The blank only adds HfO₂ to HfO₂, which should shift nothing, yet its vacuum step lies 0.26 ± 0.05 V from that of the stack with no layer, for an unknown cause. So the zero of these shifts is unsure by about that much, and those from the blank were mostly more negative than the measured ones. This layer's mean shift is negative from the blank and positive from the stack with no layer, so the calculation doesn't show which way it moves a threshold.", "threshold_shift_of_all_cells_V": {"mean": -0.151, "standard_error": 0.079, "cells": 128, "mean_from_the_stack_with_no_layer": 0.113}, "r2SCAN": {"vacuum_step_hafnia_less_silica_eV": -0.874, "slab_gap_eV": 4.159, "highest_filled_state_shares": {"O": 0.89, "Si": 0.02, "Hf": 0.01, "Sc": 0.01, "Lu": 0.08}, "lowest_empty_state_shares": {"O": 0.39, "Si": 0.0, "Hf": 0.57, "Sc": 0.04, "Lu": 0.0}, "threshold_shift_V": -0.094, "largest_force_left_eV_per_angstrom": 0.057, "dopants": {"Lu": {"effective_coordination_number": 5.31, "oxygen_bond_angstrom": 2.191, "share_of_its_oxygens_on_Si": 0.35, "share_of_its_oxygens_on_Hf": 0.74}, "Sc": {"effective_coordination_number": 4.49, "oxygen_bond_angstrom": 2.044, "share_of_its_oxygens_on_Si": 0.45, "share_of_its_oxygens_on_Hf": 0.6}}, "Si_O_Si_bridges": 41, "oxygens_on_one_Si": 14, "O_O_bonds": 0}, "structure_from_the_learned_potentials": {"cell_angstrom": [10.5, 10.5, 29.0], "elements": "O O O Si O O Si O O Si Si Si O O Si Si O Si O Si O Si Si Si O O Si O Si O O O Si Si O O Si O O Si O O Si O O O O O O O O O O Si O Si Si O O Si O O O O O O O O Si O O O O Hf Hf O O O O O O O O Hf Hf O O Hf O O O Hf O O O O Hf Hf O O O O Hf O Hf O O O Hf O Hf Hf O O O O O Hf Hf Hf O O O Hf Hf O O Hf O Hf O O O Hf O Hf O O O O Hf O Hf O O O Sc O Lu O Lu Lu Sc O O Sc Lu O O O Sc O O O", "tags": "01101111001111000100001000001101110101111011110100001100111001111000101021211221222121121211111111222211122221221211122112212211122222112112221111111111111111111111", "positions_angstrom": [[9.99, 1.163, 5.443], [7.185, 0.845, 11.212], [3.114, 6.268, 12.31], [6.334, 0.602, 7.233], [9.998, 8.066, 9.415], [5.379, 5.122, 11.578], [6.109, 3.667, 11.537], [9.413, 7.168, 11.763], [8.33, 4.993, 7.936], [7.31, 4.896, 9.2], [0.037, 1.653, 9.349], [4.445, 8.76, 9.937], [7.87, 8.967, 10.459], [0.085, 2.94, 10.362], [10.016, 8.405, 7.824], [2.273, 7.023, 7.053], [2.165, 5.665, 6.155], [4.788, 6.53, 12.163], [5.89, 4.426, 8.519], [10.462, 2.546, 6.232], [2.137, 4.033, 8.225], [7.879, 7.685, 6.01], [2.673, 4.658, 12.248], [8.198, 4.75, 6.319], [9.816, 9.944, 7.323], [5.176, 10.099, 6.681], [4.969, 8.501, 6.903], [7.59, 0.715, 6.215], [2.122, 1.008, 13.119], [7.66, 6.384, 9.868], [8.616, 7.689, 7.448], [0.698, 5.922, 16.053], [0.235, 3.132, 11.975], [8.688, 7.561, 10.356], [2.608, 6.528, 8.578], [7.359, 3.864, 10.469], [9.007, 10.452, 5.998], [0.912, 4.653, 12.533], [2.827, 4.4, 10.638], [7.849, 0.006, 9.967], [0.804, 9.121, 11.634], [3.49, 7.952, 6.459], [4.787, 5.277, 16.819], [5.532, 7.033, 13.475], [9.228, 0.771, 9.704], [3.503, 3.873, 13.33], [8.546, 9.016, 5.246], [9.442, 2.753, 12.789], [6.987, 0.029, 8.598], [0.841, 7.789, 7.102], [8.214, 6.169, 5.476], [1.482, 3.083, 5.872], [4.861, 7.645, 11.0], [5.537, 0.858, 11.475], [6.249, 7.796, 6.165], [5.566, 3.624, 7.121], [2.064, 5.167, 9.384], [6.202, 5.93, 16.48], [1.258, 0.618, 9.731], [2.477, 4.132, 6.64], [10.492, 2.224, 7.815], [5.138, 2.391, 11.053], [5.015, 10.204, 10.46], [2.814, 8.978, 9.924], [4.91, 3.657, 16.447], [5.664, 2.043, 7.433], [4.088, 3.887, 6.492], [4.992, 8.235, 8.492], [1.86, 10.004, 10.763], [6.736, 4.058, 6.072], [0.746, 5.752, 10.063], [9.41, 3.754, 5.889], [3.465, 0.461, 21.74], [8.454, 0.503, 19.631], [2.052, 5.718, 22.225], [4.694, 2.498, 19.185], [3.204, 9.11, 15.431], [8.673, 2.22, 23.704], [8.675, 9.215, 23.706], [7.543, 9.246, 20.047], [0.937, 0.469, 21.939], [6.188, 3.97, 21.94], [0.616, 9.219, 23.751], [10.196, 5.726, 14.39], [9.969, 0.468, 23.332], [7.518, 0.593, 17.834], [2.399, 0.731, 17.87], [2.054, 9.218, 22.225], [5.084, 8.008, 18.768], [8.674, 5.72, 23.707], [3.612, 6.03, 15.948], [8.36, 4.128, 19.503], [0.165, 1.712, 16.486], [10.312, 0.672, 19.25], [7.203, 5.652, 20.1], [5.094, 1.126, 15.991], [3.368, 7.451, 19.427], [5.876, 1.973, 17.611], [8.717, 7.463, 21.747], [3.423, 9.216, 23.698], [8.717, 0.464, 21.748], [0.615, 2.219, 23.753], [3.416, 3.975, 19.567], [1.046, 7.187, 13.682], [8.884, 2.79, 16.407], [6.189, 0.471, 21.939], [3.464, 3.965, 21.742], [0.936, 3.968, 21.937], [4.717, 7.468, 23.326], [9.924, 3.488, 18.311], [7.305, 9.219, 22.232], [2.052, 2.219, 22.224], [5.156, 0.166, 18.565], [5.863, 2.218, 23.753], [2.275, 5.73, 20.07], [9.168, 4.321, 15.287], [7.967, 7.924, 17.785], [4.716, 0.467, 23.325], [9.969, 3.968, 23.331], [2.164, 7.406, 15.77], [2.234, 2.176, 20.113], [0.938, 7.468, 21.939], [6.19, 7.47, 21.941], [0.916, 2.063, 18.37], [4.717, 3.968, 23.326], [5.864, 5.718, 23.754], [3.128, 1.239, 14.361], [6.441, 9.141, 17.849], [9.632, 5.829, 19.321], [7.304, 2.219, 22.231], [3.422, 2.216, 23.695], [3.424, 5.72, 23.696], [0.617, 5.717, 23.751], [9.969, 7.467, 23.331], [2.058, 3.8, 18.128], [10.215, 8.975, 13.772], [3.466, 7.464, 21.74], [7.653, 2.265, 20.145], [2.634, 9.242, 20.032], [8.714, 3.967, 21.748], [7.304, 5.719, 22.233], [5.863, 9.22, 23.753], [3.503, 0.532, 19.546], [2.099, 7.379, 17.842], [4.356, 5.373, 18.434], [0.528, 8.898, 15.638], [8.283, 7.267, 19.594], [1.553, 2.297, 12.372], [0.848, 5.551, 18.186], [6.548, 3.208, 13.023], [4.893, 2.749, 14.455], [6.89, 7.205, 15.076], [7.967, 1.484, 13.344], [8.677, 10.132, 13.594], [0.909, 0.199, 13.811], [4.816, 10.107, 14.818], [1.673, 0.163, 15.884], [7.586, 1.933, 15.242], [7.42, 3.393, 17.784], [2.824, 0.184, 11.903], [0.898, 7.074, 11.511], [6.127, 9.008, 15.862], [5.489, 0.63, 13.093], [8.963, 7.228, 14.484]]}, "structure_after_r2SCAN": {"cell_angstrom": [10.5, 10.5, 29.0], "elements": "O O O Si O O Si O O Si Si Si O O Si Si O Si O Si O Si Si Si O O Si O Si O O O Si Si O O Si O O Si O O Si O O O O O O O O O O Si O Si Si O O Si O O O O O O O O Si O O O O Hf Hf O O O O O O O O Hf Hf O O Hf O O O Hf O O O O Hf Hf O O O O Hf O Hf O O O Hf O Hf Hf O O O O O Hf Hf Hf O O O Hf Hf O O Hf O Hf O O O Hf O Hf O O O O Hf O Hf O O O Sc O Lu O Lu Lu Sc O O Sc Lu O O O Sc O O O", "tags": "01101111001111000100001000001101110101111011110100001100111001111000101021211221222121121211111111222211122221221211122112212211122222112112221111111111111111111111", "positions_angstrom": [[9.99, 1.163, 5.443], [7.086, 0.897, 11.129], [3.079, 6.343, 12.223], [6.334, 0.602, 7.233], [9.985, 8.062, 9.406], [5.327, 5.208, 11.376], [6.005, 3.733, 11.387], [9.415, 7.151, 11.714], [8.33, 4.993, 7.936], [7.31, 4.896, 9.2], [-0.001, 1.686, 9.341], [4.398, 8.806, 9.9], [7.871, 8.982, 10.467], [-0.025, 3.006, 10.296], [10.016, 8.405, 7.824], [2.273, 7.023, 7.053], [2.165, 5.665, 6.155], [4.77, 6.57, 12.104], [5.89, 4.426, 8.519], [10.462, 2.546, 6.232], [2.137, 4.033, 8.225], [7.879, 7.685, 6.01], [2.623, 4.734, 12.187], [8.198, 4.75, 6.319], [9.816, 9.944, 7.323], [5.176, 10.099, 6.681], [4.969, 8.501, 6.903], [7.59, 0.715, 6.215], [1.991, 1.101, 12.968], [7.631, 6.397, 9.847], [8.616, 7.689, 7.448], [0.423, 5.984, 15.701], [0.186, 3.26, 11.892], [8.661, 7.563, 10.33], [2.608, 6.528, 8.578], [7.364, 3.863, 10.444], [9.007, 10.452, 5.998], [0.88, 4.751, 12.439], [2.797, 4.435, 10.596], [7.83, 0.017, 9.968], [0.692, 9.195, 11.483], [3.49, 7.952, 6.459], [4.457, 5.376, 16.583], [5.526, 6.967, 13.428], [9.219, 0.775, 9.733], [3.481, 3.95, 13.231], [8.546, 9.016, 5.246], [9.405, 2.975, 12.77], [6.987, 0.029, 8.598], [0.841, 7.789, 7.102], [8.214, 6.169, 5.476], [1.482, 3.083, 5.872], [4.837, 7.78, 11.03], [5.427, 0.951, 11.328], [6.249, 7.796, 6.165], [5.566, 3.624, 7.121], [2.031, 5.175, 9.356], [5.915, 5.937, 16.334], [1.254, 0.684, 9.652], [2.477, 4.132, 6.64], [10.492, 2.224, 7.815], [5.063, 2.471, 10.845], [4.908, 10.298, 10.311], [2.751, 8.971, 9.877], [4.558, 3.737, 16.282], [5.664, 2.043, 7.433], [4.088, 3.887, 6.492], [4.992, 8.235, 8.492], [1.806, 10.047, 10.671], [6.736, 4.058, 6.072], [0.692, 5.758, 9.986], [9.41, 3.754, 5.889], [3.024, 0.645, 21.397], [8.081, 0.692, 19.311], [1.611, 5.902, 21.882], [4.272, 2.67, 18.97], [2.896, 9.225, 15.18], [8.232, 2.403, 23.362], [8.234, 9.399, 23.363], [7.162, 9.41, 19.68], [0.496, 0.652, 21.597], [5.747, 4.153, 21.597], [0.174, 9.403, 23.409], [9.907, 5.839, 14.044], [9.528, 0.651, 22.989], [7.169, 0.744, 17.537], [2.054, 0.924, 17.566], [1.612, 9.402, 21.882], [4.654, 8.217, 18.415], [8.233, 5.903, 23.364], [3.335, 6.137, 15.669], [7.98, 4.32, 19.193], [-0.191, 1.921, 16.143], [9.924, 0.91, 18.922], [6.792, 5.822, 19.759], [4.89, 1.164, 15.865], [2.958, 7.627, 19.097], [5.537, 2.143, 17.466], [8.275, 7.646, 21.404], [2.982, 9.399, 23.355], [8.276, 0.647, 21.406], [0.173, 2.403, 23.41], [2.996, 4.158, 19.25], [0.909, 7.293, 13.477], [8.548, 3.058, 16.119], [5.748, 0.654, 21.596], [3.022, 4.149, 21.399], [0.494, 4.152, 21.594], [4.275, 7.652, 22.984], [9.575, 3.706, 18.008], [6.864, 9.403, 21.89], [1.61, 2.403, 21.881], [4.841, 0.358, 18.453], [5.421, 2.402, 23.41], [1.833, 5.903, 19.739], [8.697, 4.659, 15.05], [7.523, 8.048, 17.379], [4.275, 0.651, 22.982], [9.528, 4.151, 22.988], [1.888, 7.492, 15.447], [1.794, 2.366, 19.786], [0.497, 7.651, 21.596], [5.748, 7.653, 21.598], [0.554, 2.263, 18.012], [4.275, 4.151, 22.983], [5.422, 5.901, 23.411], [2.94, 1.341, 14.239], [6.039, 9.369, 17.564], [9.216, 6.031, 18.973], [6.862, 2.403, 21.888], [2.98, 2.4, 23.352], [2.982, 5.903, 23.354], [0.175, 5.901, 23.408], [9.527, 7.651, 22.988], [1.697, 3.978, 17.767], [9.995, 9.066, 13.51], [3.024, 7.647, 21.397], [7.203, 2.435, 19.794], [2.207, 9.419, 19.695], [8.272, 4.15, 21.406], [6.863, 5.902, 21.89], [5.422, 9.404, 23.41], [3.101, 0.719, 19.26], [1.721, 7.52, 17.517], [3.971, 5.554, 18.176], [0.24, 9.01, 15.388], [7.858, 7.438, 19.23], [1.513, 2.407, 12.198], [0.456, 5.717, 17.846], [6.43, 3.275, 12.857], [4.83, 2.771, 14.324], [6.814, 7.298, 15.134], [7.874, 1.639, 13.157], [8.515, 10.287, 13.34], [0.707, 0.333, 13.554], [4.521, 10.199, 14.6], [1.348, 0.27, 15.644], [7.292, 2.111, 14.99], [7.082, 3.563, 17.493], [2.744, 0.22, 11.825], [0.93, 7.162, 11.367], [5.78, 9.08, 15.608], [5.295, 0.747, 12.931], [8.794, 7.421, 14.246]]}, "run_times": ["melt and quench of 2 cells with the learned potential PET-MAD, 64 runs (164 atoms): 2,068 to 5,318 s each on 4 vCPUs (AMD EPYC, Intel Xeon).", "r²SCAN relaxation, 128 runs (164 atoms): 130 to 958 s each on 16 vCPUs (AMD EPYC, Intel Xeon).", "HSE06 single point, 4 runs (164 atoms): 495 to 709 s each on 16 vCPUs (AMD EPYC)."]}